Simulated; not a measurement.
{"formula": "La2Pt3AgSn4", "space_group": "P-4m2", "property": "electric field gradients and quadrupole couplings", "method": {"name": "r²SCAN", "program": "dft", "known_error": "These runs use's own PAW data, which differ from the ground state's."}, "notes": ["The gradients are for atoms at rest. Vzz is the tensor's principal value of largest size. A coupling is the size of eQVzz/h, for the isotope's tabulated quadrupole moment Q (Stone, IAEA, INDC(NDS)-0833, 2021). A site's number counts its element's sites in the structure's order.", "Spin–orbit coupling is left out, which can move the gradients at and beside Pt and Sn. In our tests it moved some heavy elements' by next to nothing, and Bi's in Bi₂Se₃ by over half."], "caution": "Some of these results are doubtful; see the notes after them.", "structure": {"cell": {"a": 4.612, "c": 10.837}, "sites": [["La", "2g", 0, 0.5, 0.2463], ["Pt", "1a", 0, 0, 0], ["Pt", "2g", 0, 0.5, 0.6254], ["Ag", "1b", 0.5, 0.5, 0], ["Sn", "1c", 0.5, 0.5, 0.5], ["Sn", "1d", 0, 0, 0.5], ["Sn", "2g", 0, 0.5, 0.8671]], "relaxed_in": "r²SCAN", "starting_structure": "a calculated one from the Alexandria database"}, "values": {"sites": {"La": {"Vzz_1e21_V_per_m2": 4.61, "asymmetry": 0.4, "isotope": "139La", "quadrupole_coupling_size_MHz": 23.0, "highest_NQR_line_MHz": 4.84}, "Pt1": {"Vzz_1e21_V_per_m2": -6.46, "asymmetry": 0.0, "Vzz_axis": "along c"}, "Pt2": {"Vzz_1e21_V_per_m2": -1.96, "asymmetry": 0.82, "Vzz_axis": "along c (towards a neighbouring Sn)"}, "Ag": {"Vzz_1e21_V_per_m2": -2.18, "asymmetry": 0.0}, "Sn1": {"Vzz_1e21_V_per_m2": -9.78, "asymmetry": 0.0}, "Sn2": {"Vzz_1e21_V_per_m2": -9.42, "asymmetry": 0.0}, "Sn3": {"Vzz_1e21_V_per_m2": -1.89, "asymmetry": 0.17}}}, "ground_state": {"method": "r²SCAN", "program": "dft", "energy_above_hull_meV_per_atom": 18, "magnetic_order": "none"}, "notes_on_the_results": {"notes": ["By Löwdin's projections in the DFT code, Pt1's d orbitals hold 9.12 electrons, and dxy + dx²−y² − (dxz + dyz)/2 − dz² is +0.03, with z along the axis of Vzz; Pt2's d orbitals hold 9.06 electrons, and dxy + dx²−y² − (dxz + dyz)/2 − dz² is −0.06, with z along the axis of Vzz. These counts move charge from anions to cations, so they compare only between sites with like neighbours, and to about 0.03 electron. A positive imbalance makes Vzz more positive, but uneven p orbitals, which aren't counted, often outweigh it.", "The gradient at Pt1 and Pt2 is what is left of large parts that cancel.", "At La, Ag, Sn1, Sn2 and Sn3, a coarser mesh of k-points may change the gradient by up to a quarter, or by 0.04 × 10²¹ V/m² where it is small.", "We haven't compared a gradient at Pt1 and Pt2 with measurement, so the known error doesn't cover it.", "Where the asymmetry is near 1, Vzz's sign and axis say little."]}, "run_times": {"this_property": ["r²SCAN single point with electric field gradients (10 atoms, 1,690 k-points): 1.7 min on 4 vCPUs (Intel Xeon).", "r²SCAN single point with electric field gradients on a coarser k-mesh as a check (10 atoms, 784 k-points): 2.5 min on 4 vCPUs (Intel Xeon).", "r²SCAN single point (10 atoms, 384 k-points): 46 s on 4 vCPUs (AMD EPYC).", "Together these used 20 vCPU-minutes."]}}